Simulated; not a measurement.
{"material": "amorphous Nb₂₆Pb₁₆Te₅₈ oxide", "family": "optical oxide films and glasses", "design": {"base": "Te", "second": "Nb", "second_percent": 26, "third": "Pb", "third_percent": 16, "fourth": null, "fourth_percent": 0}, "nominal_atomic_percent": {"Nb": 8.75, "O": 66.33, "Pb": 5.39, "Te": 19.53}, "method": "One cell of this glass, which learned potentials quenched from the melt and DFT then relaxed. One cell's values scatter about the glass's. Springs kept the hot anions from pairing. So fast a quench leaves more disorder than a real glass has, and the composition may really crystallise or unmix. VASP then calculated the cells in r²SCAN+rVV10 at one k-point, without spin. A cell counts as relaxed if no force is over 0.15 eV/Å. A learned potential proposes how the ions follow a strain or a field, and directions in which it slides are pinned. That can leave one cell's modulus a fifth too high. The moduli are Voigt's averages, an upper bound. Neighbours are counted within 1.32 times the cation's usual distance to its three nearest anions, and their means are over the cations. The mean bond length averages each kind of bond's median. The formation energy is from the elements' crystals and molecules, whose runs had their own cutoff and k-meshes, with no correction. The electrons' responses are plain r²SCAN's. The spectrum is of independent electrons on a finer mesh, with the empty bands raised by HSE06's shift. Tauc's line is fitted where α is 30,000 to 200,000 per cm, and no gap is given where it ends well below the cells' lowest transitions. The index is at 633 nm, from ε∞ in a finite field, with that spectrum's dispersion.", "check_against_measurements": {"summary": "Against measurements on dense films and bulk glasses of oxides and oxynitrides, this method's mean error, and its root-mean-square error in a change, were: density 1% low and 5% (45 cases); Young's modulus 18% low and 21% (29 cases); index 1% high and 3% (34 cases); dielectric constant κ 3% low and 37% (76 cases); Tauc gap 13% low and 23% (31 cases, and 1 with no value). Over amorphous materials of all sorts, they were 1% high and 2% for 50 bond lengths, and 1% high and 13% for 53 coordination numbers. No formation energy or thermal conductivity was compared.", "properties": {"density": {"bar": "met", "least_change_taken_as_resolved": "12%"}, "Young's modulus": {"bar": "missed, with an error in a change of 21% (23% among films), against a bar of 11% and 64% for predicting no change", "least_change_taken_as_resolved": "26%"}, "refractive index": {"bar": "missed, with an error in a change of 4.1% among films, against a bar of 3.5% and 19% for predicting no change", "least_change_taken_as_resolved": "7%"}, "dielectric constant κ": {"bar": "missed, with an error in a change of 37% (45% among films), against a bar of 15% and 90% for predicting no change", "least_change_taken_as_resolved": "57%"}, "Tauc gap": {"bar": "missed, with an error in a change of 23%, against a bar of 9% and 39% for predicting no change", "least_change_taken_as_resolved": "26%"}, "mean bond length": {"bar": "missed, with an error in a change of 2.7% among films, against a bar of 2% and 22% for predicting no change", "least_change_taken_as_resolved": "4%"}, "mean coordination number": {"bar": "missed, with an error in a change of 13% (15% among films), against a bar of 10% and 69% for predicting no change", "least_change_taken_as_resolved": "17%"}}}, "atoms_in_the_cell": {"Nb": 8, "O": 65, "Pb": 5, "Te": 20}, "density_g_per_cm3": 5.652, "youngs_modulus_gpa": 41.353, "mean_coordination": 4.758, "mean_bond_length_angstrom": 2.08, "formation_energy_ev_per_atom": -1.628, "static_dielectric_constant": 19.258, "refractive_index": 2.17, "tauc_gap_ev": 3.598, "bulk_modulus_gpa": 28.717, "shear_modulus_gpa": 16.41, "electronic_dielectric_constant": 4.441, "hse06_gap_between_levels_at_gamma_ev": 3.824, "failures": [], "structure_from_the_learned_potential": {"cubic_cell_side_angstrom": 11.555, "positions_angstrom": {"Nb": [[4.371, 8.274, 5.243], [5.158, 3.919, 10.948], [3.378, 11.392, 4.986], [7.03, 10.32, 1.331], [4.708, 2.45, 8.273], [7.697, 4.023, 7.946], [9.531, 4.546, 5.371], [9.874, 3.424, 10.096]], "O": [[9.683, 3.447, 3.805], [3.741, 9.78, 10.349], [1.2, 4.355, 1.097], [8.153, 0.102, 0.703], [6.872, 9.734, 10.396], [10.322, 6.362, 4.844], [1.215, 10.847, 9.996], [7.654, 5.665, 4.459], [1.578, 5.789, 3.366], [9.956, 8.273, 10.764], [3.237, 7.724, 0.15], [0.296, 6.955, 0.98], [1.513, 6.146, 7.698], [10.463, 4.794, 11.375], [6.455, 3.269, 9.375], [5.505, 10.468, 5.652], [8.897, 4.927, 9.296], [3.397, 10.997, 6.892], [0.181, 3.42, 9.283], [6.444, 5.863, 8.615], [3.298, 3.461, 2.919], [5.461, 11.524, 0.717], [11.004, 4.007, 6.173], [8.848, 2.608, 8.635], [0.554, 0.862, 8.085], [4.123, 0.294, 3.205], [6.197, 2.671, 0.503], [0.91, 7.993, 5.37], [3.364, 9.478, 4.265], [3.357, 1.782, 5.238], [4.456, 1.891, 9.997], [7.377, 10.426, 7.625], [8.325, 8.259, 5.541], [6.943, 10.577, 3.1], [4.774, 8.406, 7.047], [2.818, 10.497, 1.241], [8.338, 8.931, 1.311], [1.28, 1.204, 0.502], [5.924, 7.79, 4.416], [4.089, 4.38, 9.174], [8.571, 5.708, 6.889], [10.656, 9.993, 7.922], [10.482, 2.094, 1.828], [8.69, 2.708, 11.351], [5.561, 0.965, 7.498], [3.287, 6.722, 5.256], [10.388, 9.4, 4.608], [0.87, 2.574, 3.996], [10.842, 1.508, 10.519], [3.566, 3.815, 0.325], [2.633, 4.249, 5.669], [11.549, 0.072, 2.754], [8.298, 8.028, 8.586], [8.205, 3.357, 6.249], [6.187, 2.703, 3.198], [7.93, 4.586, 1.697], [5.056, 5.356, 2.995], [5.559, 8.858, 1.044], [5.688, 5.535, 11.437], [1.454, 8.293, 9.541], [9.451, 6.724, 1.613], [3.764, 6.914, 9.162], [1.589, 11.27, 4.921], [2.906, 2.458, 7.738], [5.687, 3.866, 7.116]], "Pb": [[7.922, 10.648, 5.13], [8.093, 6.692, 10.452], [6.953, 6.576, 2.333], [0.925, 9.515, 3.477], [7.125, 1.095, 10.39]], "Te": [[0.864, 10.474, 8.09], [7.201, 6.779, 5.916], [1.794, 2.599, 6.015], [2.838, 5.028, 1.803], [1.893, 6.428, 9.461], [4.728, 5.671, 7.881], [10.782, 1.728, 3.761], [11.134, 0.514, 0.846], [8.4, 9.779, 9.172], [1.477, 5.991, 5.278], [4.968, 8.31, 10.908], [1.099, 1.799, 9.777], [3.802, 0.575, 1.366], [7.684, 2.785, 1.769], [4.884, 3.807, 4.026], [10.215, 8.375, 1.046], [11.032, 5.311, 1.568], [5.242, 10.535, 7.578], [10.481, 8.017, 5.876], [2.046, 9.315, 11.274]]}}, "structure_relaxed_by_dft": {"cubic_cell_side_angstrom": 11.642, "positions_angstrom": {"Nb": [[4.444, 8.342, 5.291], [5.178, 3.94, 11.004], [3.363, 11.458, 4.996], [7.088, 10.383, 1.338], [4.759, 2.45, 8.314], [7.74, 4.055, 8.029], [9.61, 4.585, 5.431], [9.92, 3.47, 10.201]], "O": [[9.764, 3.46, 3.883], [3.78, 9.857, 10.446], [1.207, 4.4, 1.136], [8.191, 0.093, 0.707], [6.907, 9.82, 10.474], [10.409, 6.405, 4.892], [1.257, 10.899, 10.119], [7.736, 5.723, 4.523], [1.672, 5.853, 3.384], [10.016, 8.269, 10.849], [3.295, 7.808, 0.146], [0.279, 6.985, 0.994], [1.555, 6.261, 7.753], [10.517, 4.802, 11.521], [6.476, 3.27, 9.429], [5.549, 10.509, 5.702], [8.939, 4.967, 9.395], [3.427, 11.076, 6.902], [0.143, 3.48, 9.392], [6.487, 5.876, 8.674], [3.339, 3.505, 2.891], [5.505, 11.602, 0.739], [11.065, 4.063, 6.262], [8.886, 2.65, 8.746], [0.569, 0.888, 8.256], [4.138, 0.268, 3.21], [6.244, 2.7, 0.471], [0.921, 8.02, 5.299], [3.399, 9.535, 4.321], [3.326, 1.77, 5.242], [4.49, 1.898, 10.034], [7.394, 10.484, 7.698], [8.435, 8.295, 5.595], [7.017, 10.629, 3.116], [4.839, 8.466, 7.1], [2.839, 10.624, 1.2], [8.414, 9.003, 1.295], [1.243, 1.245, 0.491], [5.999, 7.848, 4.469], [4.132, 4.403, 9.225], [8.63, 5.752, 6.959], [10.78, 10.104, 8.058], [10.546, 2.123, 1.86], [8.727, 2.721, 11.451], [5.582, 0.943, 7.532], [3.34, 6.785, 5.325], [10.486, 9.414, 4.552], [0.84, 2.601, 4.057], [10.907, 1.567, 10.617], [3.574, 3.852, 0.3], [2.673, 4.268, 5.674], [0.007, 0.106, 2.75], [8.27, 8.088, 8.67], [8.266, 3.409, 6.336], [6.184, 2.757, 3.141], [7.972, 4.608, 1.694], [5.09, 5.417, 3.082], [5.617, 8.92, 1.04], [5.727, 5.54, 11.517], [1.542, 8.368, 9.62], [9.521, 6.763, 1.632], [3.823, 6.931, 9.236], [1.579, 11.324, 4.913], [2.953, 2.52, 7.746], [5.744, 3.883, 7.182]], "Pb": [[7.953, 10.65, 5.178], [8.106, 6.746, 10.53], [7.015, 6.6, 2.389], [0.956, 9.581, 3.439], [7.166, 1.1, 10.471]], "Te": [[0.884, 10.597, 8.215], [7.301, 6.835, 5.98], [1.839, 2.637, 6.069], [2.859, 5.05, 1.778], [1.944, 6.503, 9.512], [4.773, 5.693, 7.944], [10.858, 1.755, 3.787], [11.2, 0.554, 0.879], [8.395, 9.841, 9.233], [1.557, 6.04, 5.274], [4.996, 8.395, 11.0], [1.072, 1.881, 9.911], [3.858, 0.578, 1.378], [7.72, 2.811, 1.741], [4.905, 3.827, 4.02], [10.271, 8.406, 1.034], [11.11, 5.363, 1.592], [5.25, 10.607, 7.618], [10.615, 8.071, 5.849], [2.083, 9.399, 11.351]]}}, "run_times": ["melt and quench on the learned potential PET-MAD-S 1.6 (with VASP's single points, to correct its pressure), 6 runs (97 to 102 atoms): 5,488 to 9,330 s each on 4 vCPUs (AMD EPYC).", "r²SCAN+rVV10 relaxation in VASP, 6 runs (97 to 102 atoms): 845 to 2,644 s each on 16 vCPUs (AMD EPYC, Intel Xeon).", "r²SCAN response to a field in VASP, 4 runs (97 to 102 atoms): 2,818 to 3,556 s each on 16 vCPUs (AMD EPYC).", "r²SCAN response to a field in VASP (again, by damped steps, as the Born charges had missed their sum rule) (97 atoms): 5,662 s on 16 vCPUs (AMD EPYC).", "r²SCAN+rVV10 force constants in VASP, 4 runs (97 to 102 atoms): 665 to 1,228 s each on 16 vCPUs (AMD EPYC).", "r²SCAN+rVV10 elastic constants in VASP, 6 runs (97 to 102 atoms): 1,064 to 1,359 s each on 16 vCPUs (AMD EPYC, Intel Xeon).", "HSE06 levels in VASP, 4 runs (97 to 102 atoms): 251 to 324 s each on 16 vCPUs (AMD EPYC).", "r²SCAN optical spectrum in VASP, 4 runs (97 to 102 atoms): 800 to 1,878 s each on 16 vCPUs (AMD EPYC, Intel Xeon)."]}